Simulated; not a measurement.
{"conductor": "NbAs (TaAs type)", "space_group": "I4_1md (109)", "shape": "a free-standing (001) film whose faces are the two unlike sides of one cut, with the upper ending in Nb", "atoms_in_the_bare_cut's_repeat": "Nb4As4", "cover_on_the_upper_face": "O", "nominal_thickness_nm_at_r²SCAN's_lattice": 1.18, "series": ["The (001) films of NbAs (TaAs type) whose faces are the two unlike sides of one cut, with the upper ending in Nb, with O on the upper face", "Covers on the 1.18 nm (001) film of NbAs (TaAs type) whose faces are the two unlike sides of one cut, with the upper ending in Nb"], "about": "The ballistic conductance counts the channels that are open along the current, with the atoms at rest. It's the most that this perfect periodic structure could pass, with ideal contacts, and isn't a resistivity: a real line conducts far less once it's longer than a mean free path, and roughness can scatter its surface's states most.", "method": "Plane-wave PAW DFT in VASP, in r²SCAN, PBEsol, RPBE and PBEsol+SOC, at 450 eV, with the datasets O, As and Nb_pv, about 13 Å of vacuum and no dipole correction. The structure is r²SCAN's, and in PBEsol and RPBE it's scaled evenly to that method's own bulk volume, without being relaxed again. PBEsol+SOC adds spin–orbit coupling to PBEsol's converged potential, without further self-consistency. The self-consistent run, which gives the work function, has a Gaussian smearing of 0.06 eV, and k-points that span 60 Å or more. In its fixed potential we took the bands and their slopes at 712 k-points in r²SCAN, on a mesh that is 2 times as fine near the Fermi level. Our own script then continued each level linearly across its cell of that mesh, found the chemical potential at 300 K, and averaged the number of open channels over the electrons' energies. The bulk's values are calculated likewise, along the same direction, with our tests' finer mesh and shorter step, which may still leave them a few per cent too high. The nominal thickness is that of a layer that holds the conductor's atoms at the bulk's mean volume for an atom. The adsorption energy is over the bare film and half of a molecule of O2, at 0 K and with no zero-point energy, so a negative one binds. 1 fΩ m² is 10⁻¹⁵ Ω m², and one quantum is 77.5 µS.", "structure_found_by": "It's a flat cut through the crystal. It keeps r²SCAN's bulk lattice along its plane, in the shortest repeat. PBEsol relaxed all its atoms, both as cut and from a shaken start with no symmetry. The shaken one ended no lower, to within 5 meV, so r²SCAN then relaxed the other. Longer repeats and other packings weren't searched, so it needn't be the lowest form, and a real film might reconstruct or break up. One O atom in each repeat was then set on the upper face at 6 places in turn, and the whole film was shaken and relaxed in PBEsol. Those ended up to 0.59 eV apart, and r²SCAN relaxed the lowest, in any symmetry that it nearly had and that cost it no energy. Other coverages, other orders and starts beneath the face weren't tried. The cover has one atom in each repeat of the bare film, or 8.3 per nm². It's perfectly ordered, so it changes the bands but scatters nothing. Its atoms lie 3.5 Å apart, in rows that are 3.5 Å apart and run at 0° to [010] and 90° to [100]. r²SCAN's relaxation has 0.1 eV of smearing, and k-points that span 40 Å or more. With those it also tried a start with parallel moments and one with mixed signs. No moment of 0.1 μB stayed that lowers the cell by 3 meV, so the final runs start with no spin. The bare film, with which it's compared, is magnetic.", "tests": "Our sums gave free electrons' exact conductance within 1% in one, two and three dimensions, but they can miscount at a node or a small gap, usually upwards, unless the mesh there is very fine. Several metals' bulk conductances are within about 1% of those that a second code, our DFT code, gave by another method, and CoSi's and CuAl2's within 3%. A finer mesh moved most tested bulks' by at most about 1%. In seven films, of Cu, Ru, Mo, NiAl, MoP, CoSi and NbAs, a cutoff of 600 eV, 5 Å more vacuum, denser k-points or a finer mesh for the bands moved r²SCAN's conductance by at most 1.1%, its excess energy by 0.4% and its work function by 0.03 eV (0.7%). ", "lab_check": "The conductance hasn't been checked against measurements. The work functions missed our check, on 24 clean faces of ten elements, in films of 1.5 nm or more, against Derry, Kern and Worth's recommended values (as arXiv:1902.07811 quotes them). On average r²SCAN's were 0.28 eV (5.9%) off, PBEsol's 0.20 eV (4.2%) and RPBE's 0.41 eV (8.7%), mostly too low, where our mark was 5%. Their changes between faces were 38 to 43% off, against a mark of 35%, though about 89% had the right sign.", "doubts": ["Some of these results are doubtful; see the notes after them."], "results": {"r²SCAN": {"ballistic_conductance_along": {"[010]": {"in_quanta_of_2e2_over_h_per_nm_of_width": 4.64, "per_area_of_the_cross_section_per_fOhm_m2": 0.305, "the_bulk's_per_fOhm_m2": 0.0468, "over_the_bulk's": 6.52, "over_the_bare_film's": 1.22, "quanta_with_the_chemical_potential_shifted_by_eV": {"-0.2": 5.74, "-0.1": 5.21, "+0.1": 3.71, "+0.2": 3.79}, "conductivity_over_the_bulk's_if_all_states_had_one_lifetime": 6.1}, "[100]": {"in_quanta_of_2e2_over_h_per_nm_of_width": 4.56, "per_area_of_the_cross_section_per_fOhm_m2": 0.3, "the_bulk's_per_fOhm_m2": 0.0468, "over_the_bulk's": 6.4, "over_the_bare_film's": 1.04, "quanta_with_the_chemical_potential_shifted_by_eV": {"-0.2": 6.18, "-0.1": 5.16, "+0.1": 3.89, "+0.2": 3.77}, "conductivity_over_the_bulk's_if_all_states_had_one_lifetime": 5.97}}, "density_of_states_at_the_chemical_potential_per_eV_and_atom_of_the_conductor": 0.274, "the_bulk's_density_of_states": 0.0445, "mean_of_the_two_faces'_work_functions_eV": 5.29, "adsorption_energy_eV_per_atom": -4.07}, "PBEsol": {"lengths_scaled_by": 0.9915, "ballistic_conductance_along": {"[010]": {"in_quanta_of_2e2_over_h_per_nm_of_width": 5.3, "per_area_of_the_cross_section_per_fOhm_m2": 0.351, "the_bulk's_per_fOhm_m2": 0.0501, "over_the_bulk's": 7.02, "over_the_bare_film's": 0.961, "quanta_with_the_chemical_potential_shifted_by_eV": {"-0.2": 6.79, "-0.1": 6.18, "+0.1": 4.31, "+0.2": 4.55}, "conductivity_over_the_bulk's_if_all_states_had_one_lifetime": 6.66}, "[100]": {"in_quanta_of_2e2_over_h_per_nm_of_width": 5.02, "per_area_of_the_cross_section_per_fOhm_m2": 0.333, "the_bulk's_per_fOhm_m2": 0.0501, "over_the_bulk's": 6.65, "over_the_bare_film's": 0.814, "quanta_with_the_chemical_potential_shifted_by_eV": {"-0.2": 6.43, "-0.1": 6.1, "+0.1": 3.94, "+0.2": 3.83}, "conductivity_over_the_bulk's_if_all_states_had_one_lifetime": 5.73}}, "density_of_states_at_the_chemical_potential_per_eV_and_atom_of_the_conductor": 0.323, "the_bulk's_density_of_states": 0.0483, "mean_of_the_two_faces'_work_functions_eV": 5.19, "adsorption_energy_eV_per_atom": -4.15}, "RPBE": {"lengths_scaled_by": 1.0074, "ballistic_conductance_along": {"[010]": {"in_quanta_of_2e2_over_h_per_nm_of_width": 4.9, "per_area_of_the_cross_section_per_fOhm_m2": 0.32, "the_bulk's_per_fOhm_m2": 0.0495, "over_the_bulk's": 6.47, "over_the_bare_film's": 1.16, "quanta_with_the_chemical_potential_shifted_by_eV": {"-0.2": 6.4, "-0.1": 5.6, "+0.1": 3.99, "+0.2": 4.25}, "conductivity_over_the_bulk's_if_all_states_had_one_lifetime": 6.23}, "[100]": {"in_quanta_of_2e2_over_h_per_nm_of_width": 4.69, "per_area_of_the_cross_section_per_fOhm_m2": 0.306, "the_bulk's_per_fOhm_m2": 0.0495, "over_the_bulk's": 6.19, "over_the_bare_film's": 0.984, "quanta_with_the_chemical_potential_shifted_by_eV": {"-0.2": 6.31, "-0.1": 5.7, "+0.1": 3.85, "+0.2": 3.83}, "conductivity_over_the_bulk's_if_all_states_had_one_lifetime": 5.59}}, "density_of_states_at_the_chemical_potential_per_eV_and_atom_of_the_conductor": 0.314, "the_bulk's_density_of_states": 0.0529, "mean_of_the_two_faces'_work_functions_eV": 5.05, "adsorption_energy_eV_per_atom": -3.71}, "PBEsol+SOC": {"lengths_scaled_by": 0.9915, "ballistic_conductance_along": {"[010]": {"in_quanta_of_2e2_over_h_per_nm_of_width": 5.32, "per_area_of_the_cross_section_per_fOhm_m2": 0.353, "the_bulk's_per_fOhm_m2": 0.0419, "over_the_bulk's": 8.41, "quanta_with_the_chemical_potential_shifted_by_eV": {"-0.2": 6.69, "-0.1": 6.1, "+0.1": 4.33, "+0.2": 4.56}, "conductivity_over_the_bulk's_if_all_states_had_one_lifetime": 8.7}, "[100]": {"in_quanta_of_2e2_over_h_per_nm_of_width": 4.99, "per_area_of_the_cross_section_per_fOhm_m2": 0.331, "the_bulk's_per_fOhm_m2": 0.0419, "over_the_bulk's": 7.89, "quanta_with_the_chemical_potential_shifted_by_eV": {"-0.2": 6.3, "-0.1": 5.94, "+0.1": 3.95, "+0.2": 3.84}, "conductivity_over_the_bulk's_if_all_states_had_one_lifetime": 7.48}}, "density_of_states_at_the_chemical_potential_per_eV_and_atom_of_the_conductor": 0.327, "the_bulk's_density_of_states": 0.0473}}, "agreement_on_the_conductance_per_area": {"[010]": {"range_across_methods_as_percent_of_their_mean": 14, "it_is": "above the bulk's in every method"}, "[100]": {"range_across_methods_as_percent_of_their_mean": 11, "it_is": "above the bulk's in every method"}}, "inside_the_film": {"about": "In r²SCAN. The shares of the conductance along [010] weigh each state by its projections on the atoms' spheres, which favour d orbitals.", "layers": 8, "spacings_of_the_top_layers_in_the_bulk_and_here_A": [[0.968, 1.208], [1.978, 1.915], [0.968, 1.001]], "the_cover": {"atoms_per_nm2": 8.3, "height_over_the_conductor's_highest_atom_A": 1.01, "bonds_within_1.25_times_its_shortest_A": {"Nb": [2.01, 2.01]}, "percent_of_the_conductance": 2.1}, "percent_of_the_conductance_by_layer_from_the_top": [["Nb", 43.4], ["As", 2.6], ["Nb", 13.4], ["As", 1.5], ["Nb", 9.3], ["As", 2.0], ["Nb", 13.7], ["As", 12.1]]}, "structure_in_r²SCAN": {"repeat_A": [[3.4692, 0.0, 0.0], [0.0, 3.4692, 0.0]], "currents'_directions": {"[010]": [1.0, 0.0, 0.0], "[100]": [0.0, -1.0, 0.0]}, "atoms_A": [["As", 0.111, 1.741, 7.34], ["Nb", 1.846, 0.006, 8.346], ["As", 0.111, 0.006, 10.328], ["Nb", 1.846, 1.741, 11.322], ["As", 1.846, 0.006, 13.296], ["Nb", 0.111, 1.741, 14.297], ["As", 1.846, 1.741, 16.212], ["Nb", 0.111, 0.006, 17.421], ["O", 0.111, 1.741, 18.428]]}, "notes_on_the_results": {"doubts": ["Of the bare film. It has moments in r²SCAN, unlike the bulk in these runs. r²SCAN tends to overestimate a metal's moments, so they may be too large or spurious."]}, "run_times": ["r²SCAN relaxation of a bulk crystal, in VASP, 2 runs (4 atoms): 49 to 277 s each on 16 vCPUs (AMD EPYC).", "r²SCAN bands of a bulk crystal, in VASP (4 atoms): 8,225 s on 32 vCPUs (AMD EPYC).", "PBEsol relaxation of a bulk crystal, in VASP, 2 runs (4 atoms): 22 to 97 s each on 16 vCPUs (AMD EPYC, Intel Xeon).", "PBEsol bands of a bulk crystal, in VASP (4 atoms): 2,937 s on 32 vCPUs (AMD EPYC).", "RPBE relaxation of a bulk crystal, in VASP, 2 runs (4 atoms): 27 to 112 s each on 16 vCPUs (AMD EPYC, Intel Xeon).", "RPBE bands of a bulk crystal, in VASP (4 atoms): 5,113 s on 32 vCPUs (AMD EPYC).", "PBEsol bands with spin–orbit coupling of a bulk crystal, in VASP (4 atoms): 16,429 s on 32 vCPUs (AMD EPYC).", "PBEsol relaxation of a film, in VASP, 9 runs (8 to 9 atoms): 66 to 1,211 s each on 16 vCPUs (AMD EPYC).", "r²SCAN relaxation of a film, in VASP, 3 runs (8 to 9 atoms): 535 to 1,052 s each on 16 vCPUs (AMD EPYC).", "r²SCAN single point of a film, in VASP, 6 runs (8 to 9 atoms): 409 to 1,028 s each on 16 vCPUs (AMD EPYC, Intel Xeon).", "r²SCAN bands of a film, in VASP, 2 runs (8 to 9 atoms): 2,562 to 6,274 s each on 16 vCPUs (AMD EPYC).", "r²SCAN single point of a bulk crystal, in VASP (4 atoms): 92 s on 16 vCPUs (AMD EPYC).", "PBEsol bands of a film, in VASP, 2 runs (8 to 9 atoms): 941 to 1,576 s each on 16 vCPUs (AMD EPYC).", "PBEsol single point of a film, in VASP, 2 runs (8 atoms): 232 to 265 s each on 16 vCPUs (AMD EPYC, Intel Xeon).", "PBEsol single point of a bulk crystal, in VASP (4 atoms): 50 s on 16 vCPUs (AMD EPYC).", "RPBE bands of a film, in VASP, 2 runs (8 to 9 atoms): 1,141 to 2,038 s each on 16 vCPUs (AMD EPYC, Intel Xeon).", "RPBE single point of a film, in VASP, 2 runs (8 atoms): 423 to 1,498 s each on 16 vCPUs (AMD EPYC).", "RPBE single point of a bulk crystal, in VASP (4 atoms): 41 s on 16 vCPUs (AMD EPYC).", "r²SCAN relaxation of a molecule, in VASP, 2 runs (2 atoms): 24 to 63 s each on 16 vCPUs (AMD EPYC).", "r²SCAN single point of a molecule, in VASP (2 atoms): 34 s on 16 vCPUs (AMD EPYC).", "PBEsol relaxation of a molecule, in VASP, 2 runs (2 atoms): 14 to 30 s each on 16 vCPUs (AMD EPYC).", "PBEsol single point of a molecule, in VASP (2 atoms): 14 s on 16 vCPUs (AMD EPYC).", "RPBE relaxation of a molecule, in VASP, 2 runs (2 atoms): 17 to 28 s each on 16 vCPUs (AMD EPYC).", "RPBE single point of a molecule, in VASP (2 atoms): 13 s on 16 vCPUs (AMD EPYC).", "PBEsol bands with spin–orbit coupling of a film, in VASP (9 atoms): 6,350 s on 16 vCPUs (Intel Xeon)."]}